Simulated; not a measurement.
{"formula": "BaAgPdF6", "space_group": "P1", "property": "piezoelectric response", "method": {"name": "r²SCAN, from the Berry phases and stresses of strained cells, the Born charges and the vibrations at Γ, at 0 K, with those charges from Berry phases, and with the electronic permittivity in HSE06, in its magnetic order", "program": "dft", "known_error": "In our tests of r²SCAN on three crystals like wurtzite, d₃₃ was 2 to 20% from the measured one, and a soft crystal's coefficients, or those whose electrons' and atoms' parts largely cancel, can be much further off; none of those tests was on a magnet."}, "notes": ["Perturbation theory here doesn't take r²SCAN with spin, so the electronic permittivity, on which k² and g rest in part, is HSE06's. In our tests HSE06's electronic permittivity was 5% below the measured one in MnO, and 7 to 25% below PBEsol+U's in four oxides.", "The coefficients are the independent ones of one domain, in Voigt's notation, with x along a and y in the plane of a and b. e is for a held strain, and d for a free crystal. Both change sign in the inverted crystal.", "The remaining notes are on the crystal's structure and ground state.", "r²SCAN can choose the wrong magnetic order, or give one to a crystal that really has none."], "caution": "The crystal's structure or ground state is in some doubt; see the notes after the results.", "structure": {"cell": {"a": 4.39, "b": 5.641, "c": 5.853, "alpha": 62.23, "beta": 89.82, "gamma": 90.1}, "sites": [["Ag", "1a", 0, 0, 0], ["Ba", "1a", 0.4363, 0.3428, 0.3136], ["Pd", "1a", 0.7182, 0.6737, 0.6563], ["F", "1a", 0.4748, 0.8888, 0.2895], ["F", "1a", 0.4758, 0.7973, 0.8618], ["F", "1a", 0.4789, 0.3432, 0.7719], ["F", "1a", 0.9472, 0.0093, 0.5568], ["F", "1a", 0.9498, 0.5609, 0.4343], ["F", "1a", 0.9467, 0.4179, 0.0245]], "relaxed_in": "r²SCAN", "starting_structure": "a calculated one from the Alexandria database"}, "values": {"largest_longitudinal_e_C_per_m2": 0.28, "largest_longitudinal_d_pC_per_N": 5.5, "largest_shear_d_pC_per_N": 11.4, "size_of_hydrostatic_d_pC_per_N": 3.5, "largest_longitudinal_g_mV_m_per_N": 68.3, "largest_thickness_coupling_k2_percent": 1.0, "largest_shear_thickness_coupling_k2_percent": 2.5, "largest_clamped_film_e31f_C_per_m2": 0.42, "largest_harvesting_figure_GPa": 1.7, "e_C_per_m2": {"e11": -0.06, "e12": -0.31, "e13": -0.23, "e14": 0.01, "e15": 0.04, "e16": 0.1, "e21": 0.06, "e22": -0.09, "e23": 0.16, "e24": 0.14, "e25": 0.01, "e26": 0.04, "e31": -0.12, "e32": 0.19, "e33": -0.21, "e34": 0.14, "e35": 0.03, "e36": -0.01}, "d_pC_per_N": {"d11": 2.5, "d12": -3.9, "d13": -1.9, "d14": 0.9, "d15": 2.7, "d16": 5.2, "d21": 0.7, "d22": -3.4, "d23": 2.9, "d24": 6.8, "d25": 0.5, "d26": 1.0, "d31": -2.1, "d32": 5.1, "d33": -4.1, "d34": 5.8, "d35": 0.6, "d36": -0.9}}, "ground_state": {"method": "r²SCAN", "program": "dft", "energy_above_hull_meV_per_atom": 20, "magnetic_order": "antiferromagnetic"}, "notes_on_the_results": {"notes": ["Elastic constants, with the atoms free and no field: C₁₁ = 80.4, C₁₂ = 43.9, C₁₃ = 48.0, C₂₂ = 87.4, C₂₃ = 48.8, C₃₃ = 91.7, C₄₄ = 22.0, C₅₅ = 20.5 and C₆₆ = 18.9 GPa, among others.", "The longitudinal e is largest in size along (x, y, z) = (0.26, −0.24, 0.94), at −0.28 C/m². Of that, −0.03 comes from the electrons with the atoms held, and −0.25 from the atoms' shifts, to which the vibration at 315 cm⁻¹ (85% F and 15% Pd, by kinetic energy) gives −0.27.", "A plate's most nearly longitudinal thickness vibration has a coupling k² of up to 1.0%, with the plate's normal along (x, y, z) = (0.23, −0.26, 0.94). Along it, the static permittivity with the cell held is 10.1, and the stiffness against stretching is 89 GPa. A shear thickness vibration's k² is up to 2.5%, with the normal along (x, y, z) = (−0.18, −0.72, 0.67). Its motion is along (x, y, z) = (−0.52, 0.66, 0.55), with an e of 0.22 C/m² in size and a stiffness at zero field of 22.0 GPa. The static permittivity along that normal is 9.9.", "In a film that its substrate holds in the plane, the transverse coefficient e₃₁,f, which is the charge on its faces for a stretch in the plane, is up to 0.42 C/m² in size, with the film's normal along (x, y, z) = (−0.64, −0.23, 0.73). With that normal, e₃₁,f is +0.42 C/m² for a stretch along (x, y, z) = (−0.19, 0.97, 0.15), against −0.02 for one across that. Of the +0.42, +0.05 comes from the electrons with the atoms held, and +0.37 from the atoms' shifts. The harvesting figure e₃₁,f²/ε is up to 1.7 GPa, with the normal along (x, y, z) = (−0.33, −0.24, 0.91), where e₃₁,f is 0.41 C/m² in size and the film's relative permittivity is 11.2.", "In size, the largest longitudinal d is 5.5 pC/N, along (x, y, z) = (0.10, 0.95, −0.30). The largest voltage coefficient g of a plate with electrodes on its faces, which is d over the free crystal's permittivity, both along its normal, is 68.3 mV m/N, along (x, y, z) = (0.06, 0.96, −0.28). The largest shear coefficient of any cut is 11.4 pC/N in size, with the field along (x, y, z) = (−0.60, −0.27, 0.75), and the shear in the plane normal to the field. The hydrostatic coefficient, which is the polarisation that an equal pressure on all sides gives, is 3.5 pC/N in size.", "For comparison, the crystal was relaxed again and calculated wholly in PBEsol, with a U of 3.5 eV on Pd. Its volume there is 1.2% smaller. Its gap on the k-mesh is then 1.18 eV. That gives a largest longitudinal e of 0.81 C/m² and d of 19.1 pC/N, though a small error in the forces would change that d by more than a quarter. That relaxation, and any run in PBEsol with phonons or Berry phases, count in this record's times, but not in its values.", "The remaining notes are on the crystal's structure and ground state.", "Without a U, the gap in r²SCAN of a compound with moments on an open d shell can be several times too narrow."]}, "run_times": {"this_property": ["r²SCAN finite-difference Γ-point phonons with their ground state, 2 runs (18 atoms, spin-polarised): 18 min (80 k-points) and 47 min (360 k-points) on 16 vCPUs.", "r²SCAN single point with Berry-phase polarisation, 68 runs (18 atoms, spin-polarised): from 15 s (192 k-points) to 2.2 min (252 k-points) on 16 vCPUs, summing to 73 min.", "HSE06 single point (18 atoms, 32 k-points, spin-polarised): 82 s on 16 vCPUs (Intel Xeon).", "HSE06 DFPT permittivity and Born charges with their ground state (18 atoms, 32 k-points, further k-points of its own for the field's response, spin-polarised): 6.2 min on 32 vCPUs (AMD EPYC).", "PBEsol+U single point, 4 runs (18 atoms, spin-polarised): from 21 s (24 k-points, light settings) to 36 s (40 k-points) on 4 vCPUs (Intel Xeon), summing to 2.0 min.", "PBEsol+U single point (18 atoms, 160 k-points, spin-polarised): 52 s on 16 vCPUs (Intel Xeon).", "PBEsol+U search for the lowest filling of the orbitals, 2 runs (18 atoms, 12 k-points, spin-polarised, light settings): 11 to 18 s each on 4 vCPUs (Intel Xeon).", "PBEsol+U relaxation (18 atoms, 40 k-points, spin-polarised, 9 steps): 23 s on 16 vCPUs (Intel Xeon).", "PBEsol+U single point with band energies, 3 runs (18 atoms, 160 k-points, spin-polarised): from 24 s (bands at 44 k-points) to 67 s (bands at 127 k-points) on 16 vCPUs, summing to 2.0 min.", "PBEsol+U DFPT Γ-point phonons, permittivity and Born charges with their ground state (18 atoms, 80 k-points, further k-points of its own for the field's response, spin-polarised): 9.1 min on 16 vCPUs (Intel Xeon).", "PBEsol+U single point with Berry-phase polarisation, 13 runs (18 atoms, 192 k-points, spin-polarised): 14 to 48 s each on 16 vCPUs, summing to 7.4 min.", "Together these used 46 vCPU-hours."]}}